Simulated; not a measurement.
{"formula": "Tl2AgICl4", "space_group": "P2/m", "property": "orbital make-up of the electronic states", "method": {"name": "r²SCAN+rVV10, with Löwdin's projections of the states", "program": "our DFT code", "known_error": "In our tests on 61 crystals, our DFT code and VASP agreed within 0.05 eV on a centre and 1 point on a share nine times in ten, but another choice of orbitals often changes a share by 10 to 60% of itself, and typically moves a centre by 0.1 eV, or by 0.3 for an early metal's d and 0.7 for a metal's p."}, "notes": ["Our DFT code projects the states on free atoms' orbitals, made orthogonal by Löwdin's method, and our own script averages over energy, so counts and shares are approximate.", "A shell's centre is the mean energy of the middle 80% of its filled states, over all its element's atoms, and its marks are the means around their 10% and 90% points. Its count includes its share of the bonds, so a formally empty shell has one too.", "The shares of the highest filled and the lowest empty state are means over any states that are degenerate with them. Those within 0.3 eV can differ, since a flatter band nearby can outweigh that state.", "The rest of the states lies in shells that aren't named, such as most elements' outer s, or in no orbital, as between the atoms. Most metals' empty p shells aren't projected on, so their neighbours' counts and shares take in part of that weight.", "These states are calculated without spin–orbit coupling, which would split I 5p and Tl 6p.", "The remaining notes are on the crystal's structure and ground state.", "r²SCAN+rVV10 puts Cu's and Ag's filled d levels too high, so such a compound's gap is typically 1 to 2 eV too narrow, and can close.", "With spin–orbit coupling a gap in r²SCAN+rVV10 is usually too narrow, so it needn't be nearer the real one than the gap without."], "caution": "The crystal's structure or ground state is in some doubt; see the notes after the results.", "structure": {"cell": {"a": 4.935, "b": 5.75, "c": 8.421, "beta": 111.19}, "sites": [["Tl", "1a", 0, 0, 0], ["Tl", "1f", 0, 0.5, 0.5], ["Ag", "1e", 0.5, 0.5, 0], ["I", "1g", 0.5, 0, 0.5], ["Cl", "2m", -0.3024, 0, 0.2572], ["Cl", "2n", -0.2612, 0.5, 0.7989]], "relaxed_in": "r²SCAN+rVV10", "starting_structure": "a calculated one from the Alexandria database"}, "values": {"filled_shells": {"Tl 6s": {"electrons_per_atom": 2.0, "centre_eV": -3.61, "lower_mark_eV": -5.3, "upper_mark_eV": -1.1}, "Tl 6p": {"electrons_per_atom": 0.8, "centre_eV": null, "lower_mark_eV": null, "upper_mark_eV": -1.2}, "Ag 4d": {"electrons_per_atom": 9.8, "centre_eV": -2.24, "lower_mark_eV": -3.6, "upper_mark_eV": -0.8}, "I 5p": {"electrons_per_atom": 4.6, "centre_eV": -1.99, "lower_mark_eV": -5.5, "upper_mark_eV": -0.3}, "Cl 3p": {"electrons_per_atom": 5.4, "centre_eV": -2.32, "lower_mark_eV": -4.6, "upper_mark_eV": -0.7}}, "shares_within_0.3_eV_of_the_valence_band_top_percent": {"Cl 3p": 45, "I 5p": 32, "Ag 4d": 16, "Tl 6s": 2, "Tl 6p": 1, "the rest": 5}, "shares_within_0.3_eV_of_the_conduction_band_bottom_percent": {"I 5p": 47, "Cl 3p": 26, "Tl 6p": 17, "Ag 4d": 1, "Tl 6s": 1, "the rest": 8}, "shares_of_the_highest_filled_state_percent": {"Cl 3p": 48, "I 5p": 28, "Ag 4d": 19, "the rest": 5}, "shares_of_the_lowest_empty_state_percent": {"I 5p": 46, "Cl 3p": 25, "Tl 6p": 22, "the rest": 7}}, "ground_state": {"method": "r²SCAN+rVV10", "program": "our DFT code", "energy_above_hull_meV_per_atom": 91, "magnetic_order": "none"}, "notes_on_the_results": {"notes": ["Part of Tl 6p lies far down, among the s bands, which pull its lower mark down to −15.1 eV, and can pull its centre too, which comes out at −5.23 eV, so neither is given as a value.", "Energies are from the valence-band top, and states are counted down to −12 eV, or −17 for Tl 6s, Tl 6p, I 5p and Cl 3p. A shell may have gaps between its marks, so its centre is a mean and needn't be a level. Weight in a distant band can pull a mark far out, and the centre too.", "The remaining notes are on the crystal's structure and ground state.", "The crystal's relaxation moved far from the starting structure."]}, "run_times": {"this_property": ["Our DFT code, r²SCAN+rVV10 single point with density of states (8 atoms, 120 k-points, 840-point k-mesh for the density of states): 31 s on 16 vCPUs (Intel Xeon)."]}}